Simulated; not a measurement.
{"step": "CH3N(CH3)CH2CHN(CH3)CH3* → CH3N(CH3)CH2CH* + N(CH3)2*", "face": "NiSi(010)", "about": "Part of a network of reactions for the thermal atomic layer deposition of NiSi on itself. The slab was cut from the crystal at rev-vdW-DF2's lattice (a = 5.156, b = 3.364, c = 5.600 Å), and is 6.7 Å thick, with its lowest 40% of atoms held and Ni and Si outermost. In rev-vdW-DF2 its surface energy is 16% above that of the lowest face that was tried, (111), at chemical potentials midway between those of the film's equilibria with its two neighbouring solids. In rev-vdW-DF2's tests of this slab with Cl, CO and an adatom, a finer k-mesh than the energies' moved an energy of adsorption by up to 0.01 eV (0.9%), a wider cell (where the site was the same) by 0.05 eV (3.9%), and more held layers by 0.03 eV (2.3%), where the percentages are of those energies' mean size. Large adsorbates in the wide cell also shift the top atoms sideways, by up to 0.5 Å, which those tests don't cover. ", "method": "Plane-wave PAW DFT in our DFT code. rev-vdW-DF2 made the structures and vibrations, from starts that learned potentials proposed, and r²SCAN+rVV10, optB88-vdW and RPBE are single points on those structures. optB88-vdW is close kin to rev-vdW-DF2, so their agreement shows little, and RPBE has no dispersion, so it binds large fragments too weakly. A star marks what is adsorbed. Each fragment is alone in its cell on a clean face, where a film that grows is crowded and rough. Energies are electronic, with no zero-point energy unless they say so. The slab is Ni40Si40, with its lowest 32 atoms held, in a cell of 1.16 nm² by 25 Å, with a dipole correction. Its k-mesh is 2×2 shifted for structures and 3×3 shifted for energies, which are extrapolated from a Gaussian smearing of 0.2 eV. Each energy had a search for lower electronic states. rev-vdW-DF2's also tested for a magnet, and the other methods have spin only where it found one. Wavenumbers are with the slab held still, so by the reduced mass the stretch of a bond to one of its atoms is too low, by up to about half where that atom is much the lighter. Reactants and products are each at their lowest found, and apart, from runs that aren't among those timed here. Atoms count as bonded within 1.22 times the sum of their covalent radii plus 0.1 Å, and hollows of different stacking aren't told apart.", "search": "The learned potential PET-MAD began 18 scans and 40 guesses with the bonds half made, and refined the lowest, which it also tried at 24 other places. Another learned potential climbed from 32 copies of the lowest tops. DFT tried 3 of the lowest paths, and a lower one may exist. Moves between sites and conformers are taken to be faster than the step. One calculator jumped between all these structures, which is the likely cause of any warning on its trajectory's energy.", "known_errors": ["Against 15 barriers of small molecules on Ru, Rh, Ir and NiAl, derived from measurements (three are those of functionals that match molecular beams, one of them RPBE), the mean absolute error was 0.41 eV (46% of the mean size) in rev-vdW-DF2, 0.50 (55%) in r²SCAN+rVV10, 0.35 (39%) in optB88-vdW and 0.16 (18%) in RPBE. On average rev-vdW-DF2 put the 7 from the gas 0.56 eV (77%) too low, the 5 splittings on the surface 0.29 eV (31%) too low and the 3 recombinations 0.28 eV (22%) too high. In rev-vdW-DF2, 29 differences between them of over 0.2 eV (0.87 on average) were 58% off, and 86% had the right sign. So rev-vdW-DF2 missed our pass mark (0.2 eV and 25%, with differences under 50% off and 85% right in sign). RPBE met it. Trends between faces are barely tested. No measured case had a halogen, a precursor or a large ligand, or was on Mo or a silicide.", "A random 162 steps were searched again on PET-MAD alone, about three times as hard and from another seed. In rev-vdW-DF2 its top was over 0.1 eV lower (about 14% of a typical barrier) in 24, and that much higher in 11. Only 10 of the lower ones were converged saddles that lead to the products, and those were at most 0.5 eV lower.", "As a test of the program alone, VASP made r²SCAN+rVV10 single points on the same structures for 1099 steps of smaller fragments without spin. Its barriers differed from our DFT code's by a mean 0.004 eV (0.6% of their mean size), and by at most 0.03."], "outcome": "The top is a saddle that was converged on DFT's forces, with a negative curvature along its mode. DFT relaxations from its two sides gave the structures before and after it. Those could stop at 0.05 eV/Å, so either may be a shelf and no true minimum.", "top_above_the_reactants_eV": {"rev-vdW-DF2": 0.75, "r²SCAN+rVV10": 0.8, "optB88-vdW": 0.69, "RPBE": 0.69, "range": "0.11 eV, 15% of their mean size (0.11 eV without RPBE)"}, "reaction_energy_eV": {"rev-vdW-DF2": -0.77, "r²SCAN+rVV10": -0.85, "optB88-vdW": -0.82, "RPBE": -1.04, "range": "0.27 eV, 31% of their mean size (0.08 eV without RPBE)", "signs": "agree"}, "rates": {"about": "By transition-state theory, at kT/h over the highest in free energy of the top and the two sides, with no tunnelling, diffusion or count of equivalent paths. Where two fragments meet, a constant is per site, and is to be multiplied by both coverages. The adsorbate's atoms vibrate harmonically on a rigid slab, with imaginary modes and those under 50 cm⁻¹ raised to that, which understates the entropy of what is loosely bound.", "°C": [200, 300, 400], "forward": {"rev-vdW-DF2_zero_point_change_to_the_top_eV": -0.12, "rev-vdW-DF2_prefactor_over_the_top_at_300_°C_per_s": "1.8e+13", "log10_rate_constant_per_s": {"rev-vdW-DF2": [6.4, 7.7, 8.6], "r²SCAN+rVV10": [5.9, 7.3, 8.3], "optB88-vdW": [7.1, 8.2, 9.1], "RPBE": [7.1, 8.3, 9.1], "range": [1.2, 1.0, 0.8], "range_without_RPBE": [1.2, 0.9, 0.8]}}, "backward": {"rev-vdW-DF2_zero_point_change_to_the_top_eV": -0.04, "rev-vdW-DF2_prefactor_over_the_top_at_300_°C_per_s": "4.6e+12", "log10_rate_constant_per_s": {"rev-vdW-DF2": [-3.2, -0.4, 1.6], "r²SCAN+rVV10": [-4.5, -1.4, 0.7], "optB88-vdW": [-3.0, -0.2, 1.7], "RPBE": [-5.3, -2.1, 0.1], "range": [2.3, 1.9, 1.6], "range_without_RPBE": [1.5, 1.2, 1.0]}}}, "in_rev-vdW-DF2": {"apart": {"CH3N(CH3)CH2CHN(CH3)CH3*": "N to 1 Si (×2); C to 1 Si", "N(CH3)2*": "N to 2 Si", "CH3N(CH3)CH2CH*": "C to 2 Si; N to 1 Ni"}, "along_the_path": {"before": {"eV_against_the_top_on_the_structures_mesh": -0.74, "parting_N5–C10_Å": 1.54, "bonded": "N to 1 Si (×2); C to 1 Si"}, "top": {"eV_against_the_top_on_the_structures_mesh": 0.0, "parting_N5–C10_Å": 2.21, "bonded": "N to 1 Si (×2); C to 1 Si"}, "after": {"eV_against_the_top_on_the_structures_mesh": -0.32, "parting_N5–C10_Å": 3.22, "bonded": "N to 1 Si (×2); C to 1 Si"}}, "at_the_top": {"bonds_to_the_slab_Å": {"N5–Si(s)": [1.87], "C10–Si(s)": [1.86], "N15–Si(s)": [2.09]}, "own_bonds_Å": {"C1–N5": 1.47, "N5–C6": 1.46, "C10–C12": 1.49, "C12–N15": 1.52, "N15–C16": 1.49, "N15–C20": 1.48}, "bader_charge_e": -1.23, "bader_charges_e": {"C1": 0.3, "N5": -1.19, "C6": 0.3, "C10": -0.65, "C12": 0.25, "N15": -1.08, "C16": 0.27, "C20": 0.27}, "work_function_eV": {"clean": 5.01, "with_it": 3.35}, "largest_move_of_a_slab_atom_Å": 0.17, "wavenumbers_cm-1": "299i 83 104 113 158 186 212 218 237 252 262 279 288 302 308 340 364 427 466 480 535 548 755 828 879 892 921 991 1013 1057 1064 1079 1109 1114 1119 1138 1193 1197 1213 1258 1313 1370 1376 1378 1389 1401 1404 1416 1417 1420 1425 1437 1440 1444 2604 2837 2898 2904 2908 2911 2922 2955 2956 2980 2997 3005 3017 3025 3034", "structure_Å": "C1 0.00 0.00 2.80; H2 -0.86 -0.56 2.40; H3 -0.33 1.04 2.99; H4 0.32 -0.44 3.76; N5 1.12 -0.03 1.84; C6 2.27 0.69 2.39; H7 3.15 0.54 1.74; H8 2.50 0.34 3.40; H9 2.07 1.78 2.42; C10 2.02 -2.05 1.78; H11 2.74 -1.76 2.56; C12 0.90 -2.89 2.26; H13 -0.05 -2.63 1.71; H14 0.71 -2.77 3.35; N15 1.07 -4.38 2.03; C16 -0.01 -5.09 2.78; H17 0.13 -4.92 3.86; H18 0.05 -6.17 2.56; H19 -0.99 -4.72 2.45; C20 2.38 -4.84 2.55; H21 3.20 -4.39 1.97; H22 2.44 -5.93 2.46; H23 2.48 -4.55 3.61; Si(s) 0.60 0.41 0.10; Si(s) 2.76 -2.05 0.07; Si(s) 0.64 -4.62 0.00"}}, "run_times": ["a search for a fragment's poses with the learned potential PET-MAD (103 atoms): 782 s on 16 vCPUs (AMD EPYC).", "a search for a step's saddles with the learned potential PET-MAD (103 atoms): 891 s on 16 vCPUs (Intel Xeon).", "rev-vdW-DF2 search for a saddle and its ends in our DFT code, with the learned potential PET-MAD choosing the steps, 2 runs (103 atoms): 517 to 1,420 s each on 16 vCPUs (AMD EPYC, Intel Xeon).", "rev-vdW-DF2 relaxation of a slab in our DFT code (80 atoms): 40 s on 16 vCPUs (Intel Xeon).", "rev-vdW-DF2 single point on a slab in our DFT code, with a search for lower electronic states, 3 runs (80 to 103 atoms): 38 to 545 s each on 16 vCPUs (AMD EPYC, Intel Xeon).", "r²SCAN+rVV10 single point on a slab in our DFT code, with a search for lower electronic states, 2 runs (80 to 103 atoms): 187 to 477 s each on 16 vCPUs (Intel Xeon).", "optB88-vdW single point on a slab in our DFT code, with a search for lower electronic states, 2 runs (80 to 103 atoms): 35 to 54 s each on 16 vCPUs (AMD EPYC).", "RPBE single point on a slab in our DFT code, with a search for lower electronic states, 2 runs (80 to 103 atoms): 28 to 47 s each on 16 vCPUs (AMD EPYC).", "searches for saddles and their ends with a learned potential, and not DFT (103 atoms): 16 s on one shared H100.", "rev-vdW-DF2 force constants of an adsorbate by finite differences in our DFT code, 4 runs (103 atoms): 807 to 1,123 s each on 16 vCPUs (Intel Xeon)."]}